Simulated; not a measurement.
{"formula": "Ca6Al2N", "space_group": "I4/mmm", "property": "plasma frequency and Fermi velocity", "method": {"name": "r²SCAN", "program": "The DFT code and BoltzTraP2 26.3.1", "known_error": "In our tests on 28 metals, its plasma frequencies missed the measured ones by 13% in the median and were mostly too high, most of all in the magnets Fe and FeSn, at 1.7 and 2.6 times the measured."}, "notes": ["BoltzTraP2 interpolated the bands from 102 irreducible k-points. The sums over the Fermi surface are at 300 K, without spin–orbit coupling. The plasma frequency is Drude's, unscreened. All electrons are taken to have one mean free path λ, which isn't calculated. Correlations that make electrons heavier are left out.", "These are the figures of the magnetic order that is given, and can change much with that order.", "The remaining notes are on the crystal's structure and ground state.", "r²SCAN can give a metal moments that are too large, or that the real one lacks, and can choose the wrong order."], "structure": {"cell": {"a": 6.997, "c": 10.059}, "sites": [["Ca", "4e", 0, 0, 0.2364], ["Ca", "8h", 0.2389, 0.2389, 0], ["Al", "4d", 0, 0.5, 0.25], ["N", "2a", 0, 0, 0]], "relaxed_in": "r²SCAN", "starting_structure": "a calculated one from the Alexandria database"}, "values": {"plasma_frequency_eV": 3.42, "rms_fermi_velocity_1e5_m_per_s": 4.22, "resistivity_times_mean_free_path_1e-16_ohm_m2": 20.3, "lowest_plasma_frequency_eV": 3.16, "highest_plasma_frequency_eV": 3.54, "resistivity_times_mean_free_path_along_best_axis_1e-16_ohm_m2": 18.6, "resistivity_times_mean_free_path_along_worst_axis_1e-16_ohm_m2": 24.8, "spin_polarisation_of_current_percent": -36}, "ground_state": {"method": "r²SCAN", "program": "dft", "energy_above_hull_meV_per_atom": 6, "magnetic_order": "ferromagnetic", "kind_of_order_is_decided_in_this_method": false}, "notes_on_the_results": {"notes": ["The plasma frequency is 3.54 eV in the ab plane and 3.16 along c, with a root mean square of 3.42.", "The resistivity times λ is 18.6 × 10⁻¹⁶ Ω m² in the ab plane and 24.8 along c, with a harmonic mean of 20.3.", "The mean plasma frequency is 1.93 eV for the majority spin and 2.83 eV for the minority spin, which add in squares. In these sums the two spins have 0.41 and 0.28 states per eV and atom, with root-mean-square velocities of 3.10 and 5.44 × 10⁵ m/s. With one relaxation time, the current's spin polarisation is 36%, in favour of the minority spin."]}, "run_times": {"this_property": ["r²SCAN single point with band energies, 3 runs (9 atoms, 7×7×7 k-mesh, spin-polarised): from 18 s (bands at 40 k-points) to 23 s (bands at 320 k-points) on 16 vCPUs (AMD EPYC), summing to 61 s.", "BoltzTraP2, band interpolation and Boltzmann transport, 2 runs (9 atoms, 8 bands): 7 s (40 irreducible k-points) and 8 s (102 irreducible k-points) on 4 vCPUs (AMD EPYC).", "Together these used 17 vCPU-minutes."]}}